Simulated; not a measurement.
{"formula": "Ba2Au6SiBi", "space_group": "R-3m", "property": "optical response and colour of a metal", "method": {"name": "r²SCAN", "program": "dft", "known_error": "In our tests on 21 metals, its reflectance near 633 nm missed the measured one by 4 percentage points in the median, but by 19 to 28 in copper, TiN and AuAl₂, and in an earlier test by 38 in VN."}, "notes": ["The spectrum is that of independent particles, without local fields or spin–orbit coupling. The free electrons' damping isn't calculated, but taken as 0.1 eV. The transitions between bands are smeared by 0.1 eV, and their lifetimes, which would smooth peaks and dips, are left out.", "A reflectance is a flat surface's at normal incidence, and the colour is that of its mirror reflection in daylight. They and ε are means over polarisations. The film is free-standing and has that mean ε, and the sunlight is AM1.5G. The sphere is far smaller than the wavelength, and a value for a range is a mean over photon energy.", "r²SCAN puts the filled d bands of Au too high, so any transitions from them begin too low, in a true metal by some tenths of an eV.", "The lowest plasmon is taken as the first energy at which ε₁ rises through zero with an ε₂ under 2, or under 5 if that zero is sharp. The strongest peak of energy loss can lie far higher. Over 8 eV ε₁ often grazes zero, so the plasmon can be many eV wide, and another zero could have counted. Its energy hasn't been tested against measurement."], "structure": {"cell": {"a": 6.685, "c": 39.557}, "sites": [["Ba", "6c", 0, 0, 0.1119], ["Ba", "6c", 0, 0, 0.2777], ["Au", "18h", 0.1374, 0.8626, 0.1918], ["Au", "18h", 0.1412, 0.8588, 0.642], ["Si", "3a", 0, 0, 0], ["Si", "3b", 0, 0, 0.5], ["Bi", "6c", 0, 0, 0.4215]], "relaxed_in": "r²SCAN", "starting_structure": "a calculated one from the Alexandria database"}, "values": {"unscreened_plasma_energy_of_free_electrons_eV": 3.2, "least_unscreened_plasma_energy_over_polarisations_eV": 2.58, "polarisation_of_plasmon_and_onset": "across c", "lowest_plasmon_eV": 10.13, "interband_onset_eV": null, "reflectance_percent": {"450 nm": 55, "550 nm": 57, "633 nm": 57, "650 nm": 58}, "permittivity_at_633_nm": {"ε1": -4.7, "ε2": 19}, "interband_ε2": {"0.5 eV": 46, "0.75 eV": 34, "1 eV": 27, "1.25 eV": 32, "1.5 eV": 26, "2 eV": 18, "3 eV": 10, "5 eV": 5.1}, "plasmonic_quality_−ε1/ε2_at_633_nm": 0.24, "colour_CIELAB": {"L*": 80, "a*": 0, "b*": 2, "C*": 2}, "sunlight_absorbed_by_an_opaque_piece_percent": 43, "daylight_through_a_10_nm_film_percent": 27, "width_of_hyperbolic_range_eV": 0.0, "absorption_of_a_small_sphere_in_water_um2_per_um3": {"400 to 700 nm": 20, "700 to 1350 nm": 5.2}, "mean_interband_ε2_from_800_to_2500_nm": 32}, "ground_state": {"method": "r²SCAN", "program": "dft", "energy_above_hull_meV_per_atom": 43, "magnetic_order": "none"}, "notes_on_the_results": {"notes": ["The free electrons' plasma energy is 3.20 eV (3.5 across c and 2.6 along c). The plasmon is given for light polarised across c, where the crystal conducts best. That polarisation's ε₁ first rises through zero at 0.96 eV, but with an ε₂ of 25 that is too damped to count as a plasmon. The lowest zero that is sharp, or has little loss, is the plasmon at 10.13 eV.", "For light polarised across c, the ε₂ of the transitions between bands is already over 1 at 0.3 eV, the lowest energy that is looked at, so no onset is given. A clear window, in which it stays under 1 just above the plasmon, is looked for only where the plasmon lies under 5 eV.", "At 633 nm, by axis, ε is −1.1 + 17i across c and −12 + 24i along c. Depending on the polarisation, it reflects 52% across c and 67% along c, a contrast of 15 points.", "The absorption of a small sphere of it in water has no strong, clear peak between 0.5 and 5 eV, but rises to 84 μm² per μm³ by 5 eV. The sphere's plasmon needs ε₁ near −3.5 and a small ε₂.", "From 0.38 eV to 0.95 eV, ε₁ is negative for one polarisation and positive for another, and that is the widest of several such stretches. But to count as hyperbolic it has to be larger in size than ε₂ in both, and no such range is 0.05 eV wide. Within that stretch it comes nearest at 0.79 eV, where ε is −7.6 + 33i across c and 8.6 + 37i along c."]}, "run_times": {"this_property": ["r²SCAN single point with independent-particle optics (20 atoms, 196 k-points, 317 bands, k·p interpolation between the k-points): 2.5 min on 16 vCPUs (Intel Xeon)."]}}